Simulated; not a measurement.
{"formula": "Y8Ir", "space_group": "P-62m", "property": "relaxed structure and formation energy", "method": {"name": "r²SCAN", "program": "dft", "known_error": "On alloys and other crystals with few anions or none in our tests, it missed measured formation enthalpies by 0.05 eV per atom and volumes by 1.5% on average. Its competing phases and elements may have used any of our builds. Put on one zero, their energies agreed within 0.13 meV per atom in nine of ten, but about one magnetic run in fifty ended in another state."}, "notes": ["A learned potential took the relaxation's first steps, and DFT finished it. No distortion of lower symmetry was looked for, except any that an order of spins or orbitals brings, so the crystal may be unstable against one.", "The values with spin–orbit coupling rest on a further run, with no atom moved and the spins started along c. All the others leave it out.", "The hull is built from a list of measured and predicted phases of these elements, in the same method. Most of those were relaxed by a learned potential and then loosely by DFT, which in a few left the potential's cell as it was.", "In our tests the cohesive energies of 22 transition metals missed by 0.4 eV per atom on average, and a compound carries its elements' errors in proportion.", "The states at the Fermi level are averaged over about 0.1 eV.", "A label such as Y1 counts that element's sites, in the structure's order.", "The formation energy is relative to hcp Y (ferromagnetic in r²SCAN, unlike the real metal; the moments lower that metal by about 40 meV per Y atom) and fcc Ir.", "Our list of phases has no other structure of this formula, so none was compared."], "caution": "Some of these results are doubtful; see the notes after them.", "structure": {"cell": {"a": 9.183, "c": 3.732}, "sites": [["Y", "2c", "1/3", "2/3", 0], ["Y", "3f", 0.2351, 0, 0], ["Y", "3g", 0.6133, 0, 0.5], ["Ir", "1b", 0, 0, 0.5]], "relaxed_in": "r²SCAN", "before_relaxation": {"source": "a calculated one from the Open Quantum Materials Database", "space_group": "P-62m", "cell": {"a": 9.076, "c": 3.735}, "sites": [["Y", "2c", "1/3", "2/3", 0], ["Y", "3f", 0.2396, 0, 0], ["Y", "3g", 0.6161, 0, 0.5], ["Ir", "1b", 0, 0, 0.5]]}}, "values": {"formation_energy_eV_per_atom": -0.203, "energy_above_hull_meV_per_atom": 64, "cohesive_energy_eV_per_atom": 4.66, "band_gap_eV": 0.0, "states_at_fermi_level_per_eV_per_atom": 0.92, "unenhanced_sommerfeld_coefficient_mJ_per_K2_per_mol_of_atoms": 2.18, "density_g_per_cm3": 5.5, "volume_Å3_per_atom": 30.28, "magnetic_order": "ferromagnetic", "kind_of_order_is_decided_in_this_method": false, "net_moment_μB_per_formula_unit": 1.98, "formation_energy_with_spin_orbit_eV_per_atom": -0.196, "band_gap_with_spin_orbit_eV": 0.0, "states_at_fermi_level_with_spin_orbit_per_eV_per_atom": 1.1, "dimensions_of_bonding": 3, "is_polar": false, "nearest_neighbours_Å": {"Y–Ir": 2.85, "Y–Y": 3.4}, "neighbours": {"Y1": "11 Y (6 at 3.40, 3 at 3.60 and 2 at 3.73 Å)", "Y2": "2 Ir at 2.85 Å (82° apart) and 12 Y at 3.60 to 3.94 Å", "Y3": "12 Y at 3.40 to 3.94 Å and 1 Ir at 3.55 Å", "Ir": "9 Y (6 at 2.85 and 3 at 3.55 Å)"}, "shortest_distances_of_other_pairs_Å": {"Ir–Ir": 3.73}, "lowest_mixture_of_other_formulas": [{"formula": "Y", "share_of_atoms": 0.611}, {"formula": "Y5Ir2", "space_group": "C2/c", "share_of_atoms": 0.389, "formation_energy_eV_per_atom": -0.685, "structure_is_from": "the Materials Project"}], "energy_above_that_mixture_meV_per_atom": 64}, "notes_on_the_results": {"notes": ["The relaxed crystal is itself among the listed phases, one from OQMD.", "The magnetic order is undecided, since the lowest states are too close to rank with confidence. DFT often gives a metal weak moments that the real one lacks, so this one's may not be real.", "Spin–orbit coupling's change in the states at the Fermi level is so large that it may come from a sharp peak in the density of states, and is then unreliable."]}, "run_times": {"relaxation_and_ground_state": ["The learned potential PET-MAD, first guess at the structure, which DFT may not use (9 atoms): 16 s on 4 vCPUs (AMD EPYC).", "r²SCAN single point, 11 runs (9 atoms): from 9 s (275 k-points, light settings) to 51 s (275 k-points, spin-polarised, light settings) on 4 vCPUs (AMD EPYC), summing to 6.5 min.", "r²SCAN single point (9 atoms, 468 k-points, spin-polarised): 32 s on 16 vCPUs (AMD EPYC).", "r²SCAN relaxation (9 atoms, 160 k-points, spin-polarised, 5 steps): 37 s on 16 vCPUs (AMD EPYC).", "r²SCAN relaxation (9 atoms, 160 k-points, 5 steps): 29 s on 4 vCPUs (AMD EPYC).", "r²SCAN single point with band energies (9 atoms, 468 k-points, bands at 100 k-points, spin-polarised): 29 s on 16 vCPUs (AMD EPYC).", "r²SCAN single point with density of states (9 atoms, 128 k-points, 1,024-point k-mesh for the density of states, spin-polarised): 24 s on 16 vCPUs (AMD EPYC).", "r²SCAN+SOC single point with density of states (9 atoms, 128 k-points, 1,024-point k-mesh for the density of states): 49 s on 16 vCPUs (AMD EPYC).", "Together these used 74 vCPU-minutes."]}}